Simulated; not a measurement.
{"formula": "RbDy2CuSeS3", "space_group": "Cmcm", "property": "effective masses", "method": {"name": "r²SCAN without spin–orbit coupling or phonons, as the bare bands' conductivity masses, averaged over each edge's carriers at 300 K", "program": "Our DFT code and BoltzTraP2 26.3.1", "known_error": "We have no test with 4f electrons in the core, and in our tests against HSE06 with spin–orbit coupling, r²SCAN's mean masses were 8% off for the electrons of 12 semiconductors and 13% off for the holes of nine, which were mostly too light."}, "notes": ["A carrier's mass is the harmonic mean over directions.", "The distance to the next band is the least at one k-point, among the states within 0.1 eV of the edge.", "Real 4f levels, which are left out, can lie within the gap, and then take the place of a band edge.", "Coordinates of k are in the reciprocal axes of the conventional cell.", "The remaining notes are on the crystal's structure and ground state.", "Dy is calculated as trivalent, with its 4f electrons held in the core, so their moment and levels are left out. Its PAW file is pslibrary's, regenerated with an added f projector that was set by agreement with VASP.", "r²SCAN puts Cu's and Ag's filled d levels too high, so such a compound's gap is typically 0.6 to 1.1 eV too narrow, and can close."], "values": {"electron_mass_mₑ": 0.68, "electron_masses_by_direction_mₑ": {"along a": 0.31, "along b": 1.1, "along c": 3.0}, "electron_density_of_states_mass_mₑ": 1.0, "effective_density_of_conduction_states_at_300_K_per_cm3": 2.5e+19, "conduction_bottom_at": "zone-boundary point k = (0, 1, 0)", "distance_to_the_next_conduction_band_eV": 0.0, "hole_mass_mₑ": 0.86, "hole_masses_by_direction_mₑ": {"along a": 0.39, "along c": 1.3, "along b": 6.5}, "hole_density_of_states_mass_mₑ": 1.2, "effective_density_of_valence_states_at_300_K_per_cm3": 3.5e+19, "valence_top_at": "Γ", "distance_to_the_next_valence_band_eV": 0.13}, "structure": {"cell": {"a": 4.009, "b": 13.814, "c": 13.879}, "sites": [["Rb", "4c", 0, 0.1165, 0.25], ["Dy", "8f", 0, 0.3661, 0.0583], ["Cu", "4c", 0, 0.8318, 0.25], ["Se", "4c", 0, 0.4316, 0.25], ["S", "4a", 0, 0, 0], ["S", "8f", 0, 0.2572, 0.6077]], "relaxed_in": "r²SCAN", "starting_structure": "a calculated one from the Open Quantum Materials Database"}, "ground_state": {"method": "r²SCAN", "program": "our DFT code", "energy_above_hull_meV_per_atom": 7, "magnetic_order_without_4f_moments": "none"}, "run_times": {"this_property": ["Our DFT code, r²SCAN single point with band energies, 6 runs (16 atoms, 24 k-points): from 14 s (bands at 40 k-points) to 1.7 min (bands at 320 k-points) on 16 vCPUs, summing to 4.1 min.", "BoltzTraP2, band interpolation and Boltzmann transport (16 atoms, 6 bands, 452 irreducible k-points): 19 s on 4 vCPUs (AMD EPYC).", "Together these used 67 vCPU-minutes."]}}